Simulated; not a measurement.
{"material": "amorphous Mg₀.₉La₀.₁O₀.₆₄N₀.₂₇ on Si", "family": "amorphous insulators on silicon, germanium and other cubic channels", "design": {"channel": "Si", "host": "Mg", "guest": "La", "share": 0.1, "nitrogen": 0.3}, "what": "one cell of amorphous Mg₀.₉La₀.₁O₀.₆₄N₀.₂₇", "formula": "La7Mg62N19O44", "method": "Quenched from the melt with the learned potential PET-MAD, which also gave the vibrations, and relaxed with its cell in r²SCAN (our DFT code). The gap with vibrations is from one snapshot, so its difference from the gap at rest is noisy. A gap is at Γ. It passes over one filled level for every 20 anions, and up to as many empty ones that are spread over fewer than ten atoms. The optical permittivity is from r²SCAN in VASP.", "check_against_measurements": {"summary": "This method failed its check, against internal photoemission from one group on 12 channels and photoemission from seven groups on silicon. Between channels, a change in the insulator's conduction edge over the channel's valence edge was 0.68 eV off (root mean square), where 0.5 was allowed and predicting no change gives 0.70. A change of insulator was 0.69 eV off for electrons, against 0.64, and 0.87 for holes, against 0.92. Without silica, both were about twice as far off as predicting no change. Against internal photoemission, the conduction edges of insulators other than silica lay 0.5 eV too low on silicon, on average, and 0.5 eV too high on germanium. Barriers for holes were 0.7 eV too high on average, and Al₂O₃'s and HfO₂'s on silicon 0.9 to 2.3 eV too high. Nine of the alloy channels weren't compared, SiGe among them. The channel's gap, which the barrier for electrons subtracts, is unchecked, as are the density, the permittivity and the bonds.", "properties": {}}, "caveats": ["By our own rule, a cell is partly crystallised if its cations' strongest Bragg peak is over half a perfect crystal's. Glassy ones have 0.15 to 0.4 of it, and some lie between.", "The hybrid's gaps of these glasses can miss those of real films by about 2 eV either way. Silica's is 9.9 eV against a measured 8.9 (Afanas'ev and Stesmans, 2000)."], "quench_ps": 13.8, "partly_crystallised": false, "density_g_cm3": 3.293, "optical_permittivity_zz": 3.847, "gap_ev": {"r2scan": 1.966, "hse06": 2.674, "dielectric_dependent_pbe0": 3.458, "dielectric_dependent_pbe0_with_vibrations": 3.185}, "cations": {"La": {"anions_around": 6.714, "median_bond_angstrom": 2.493}, "Mg": {"anions_around": 4.065, "median_bond_angstrom": 2.048}}, "largest_force_left_ev_angstrom": 0.061, "structure_from_learned_potential": {"lattice_angstrom": [[12.042, 0.0, 0.0], [0.0, 12.042, 0.0], [0.0, 0.0, 12.042]], "sites_fractional": [["Mg", 0.2255, 0.0197, 0.8675], ["Mg", 0.1785, 0.211, 0.564], ["N", 0.4715, 0.8624, 0.97], ["O", 0.6307, 0.6095, 0.3787], ["O", 0.7523, 0.3876, 0.9309], ["O", 0.8474, 0.0397, 0.8347], ["Mg", 0.0763, 0.4254, 0.9538], ["Mg", 0.1797, 0.4302, 0.6718], ["Mg", 0.3089, 0.8213, 0.9586], ["O", 0.8326, 0.1668, 0.0249], ["O", 0.2404, 0.9582, 0.0267], ["Mg", 0.5439, 0.1838, 0.7663], ["N", 0.6865, 0.8344, 0.1308], ["Mg", 0.0584, 0.75, 0.0321], ["O", 0.7035, 0.2284, 0.7537], ["O", 0.4589, 0.9414, 0.6612], ["Mg", 0.0728, 0.7612, 0.3538], ["Mg", 0.0348, 0.1758, 0.7567], ["Mg", 0.8486, 0.3247, 0.0449], ["N", 0.9282, 0.6656, 0.3462], ["O", 0.8394, 0.4652, 0.4567], ["O", 0.1238, 0.4965, 0.8192], ["O", 0.2206, 0.2448, 0.2565], ["Mg", 0.3814, 0.0189, 0.0663], ["O", 0.0733, 0.0662, 0.8674], ["O", 0.0857, 0.5448, 0.5853], ["N", 0.8435, 0.3018, 0.2212], ["Mg", 0.5203, 0.1866, 0.9837], ["Mg", 0.35, 0.3464, 0.3488], ["Mg", 0.6101, 0.4541, 0.4591], ["Mg", 0.8212, 0.8302, 0.995], ["Mg", 0.2413, 0.905, 0.4666], ["La", 0.7985, 0.5725, 0.9772], ["N", 0.2286, 0.0643, 0.5158], ["N", 0.6029, 0.0249, 0.4095], ["Mg", 0.6413, 0.7352, 0.4935], ["Mg", 0.366, 0.5845, 0.1209], ["Mg", 0.6786, 0.3696, 0.2162], ["Mg", 0.7866, 0.5713, 0.3368], ["Mg", 0.121, 0.3113, 0.3642], ["O", 0.7213, 0.9987, 0.6365], ["Mg", 0.7499, 0.1627, 0.1637], ["Mg", 0.7846, 0.5377, 0.603], ["Mg", 0.6143, 0.6607, 0.2109], ["O", 0.2466, 0.3262, 0.4792], ["Mg", 0.9726, 0.9315, 0.8329], ["Mg", 0.0543, 0.0515, 0.482], ["Mg", 0.278, 0.7971, 0.2529], ["N", 0.2254, 0.6923, 0.3897], ["Mg", 0.5049, 0.8338, 0.1316], ["O", 0.6086, 0.2456, 0.1215], ["Mg", 0.0152, 0.5888, 0.7335], ["Mg", 0.1776, 0.7708, 0.7776], ["Mg", 0.4489, 0.9669, 0.8272], ["La", 0.5514, 0.4427, 0.9889], ["O", 0.1585, 0.2695, 0.7086], ["O", 0.7755, 0.7009, 0.5835], ["O", 0.6444, 0.3227, 0.3695], ["O", 0.7827, 0.2117, 0.5268], ["O", 0.0518, 0.0985, 0.1353], ["O", 0.4886, 0.7042, 0.566], ["Mg", 0.9381, 0.2455, 0.565], ["N", 0.7352, 0.8012, 0.8588], ["La", 0.4179, 0.6142, 0.3875], ["Mg", 0.4748, 0.1842, 0.1904], ["Mg", 0.7893, 0.3765, 0.7726], ["Mg", 0.7428, 0.1572, 0.8942], ["La", 0.4955, 0.545, 0.6981], ["N", 0.5026, 0.1899, 0.5968], ["O", 0.2931, 0.6554, 0.7217], ["Mg", 0.9535, 0.4323, 0.2064], ["Mg", 0.6574, 0.2819, 0.6094], ["O", 0.3509, 0.1066, 0.8004], ["Mg", 0.6146, 0.9523, 0.0111], ["O", 0.2914, 0.8823, 0.8085], ["Mg", 0.9606, 0.0768, 0.9931], ["N", 0.5961, 0.0644, 0.89], ["Mg", 0.811, 0.3102, 0.3931], ["Mg", 0.3708, 0.8018, 0.6629], ["N", 0.3667, 0.1884, 0.0621], ["O", 0.9516, 0.4528, 0.0461], ["O", 0.9064, 0.7047, 0.0635], ["Mg", 0.7118, 0.9526, 0.7917], ["Mg", 0.1895, 0.5471, 0.3024], ["La", 0.8024, 0.0226, 0.4607], ["Mg", 0.2914, 0.3709, 0.111], ["O", 0.4222, 0.1825, 0.3395], ["O", 0.5001, 0.3005, 0.8724], ["O", 0.9752, 0.0846, 0.6249], ["Mg", 0.0503, 0.8625, 0.6073], ["Mg", 0.2028, 0.6604, 0.5627], ["Mg", 0.5586, 0.1914, 0.4276], ["O", 0.2099, 0.8192, 0.6], ["La", 0.3051, 0.2953, 0.8611], ["O", 0.7449, 0.833, 0.3849], ["Mg", 0.8294, 0.7281, 0.7386], ["N", 0.9966, 0.8894, 0.449], ["O", 0.1667, 0.3124, 0.0139], ["Mg", 0.3603, 0.0743, 0.6342], ["Mg", 0.3949, 0.3287, 0.5712], ["O", 0.0631, 0.4543, 0.3207], ["N", 0.3266, 0.4773, 0.2435], ["O", 0.1119, 0.8069, 0.1909], ["Mg", 0.9903, 0.5332, 0.4446], ["N", 0.3541, 0.4839, 0.9841], ["Mg", 0.2607, 0.5757, 0.8714], ["O", 0.8572, 0.5526, 0.7555], ["Mg", 0.9532, 0.159, 0.2547], ["Mg", 0.4575, 0.0051, 0.3325], ["N", 0.0054, 0.2024, 0.4156], ["N", 0.648, 0.448, 0.6266], ["Mg", 0.1903, 0.1819, 0.1084], ["Mg", 0.8202, 0.1257, 0.6918], ["Mg", 0.5843, 0.7468, 0.9051], ["N", 0.0042, 0.7793, 0.7468], ["O", 0.5817, 0.5903, 0.875], ["O", 0.9159, 0.2818, 0.723], ["O", 0.3445, 0.4154, 0.6996], ["O", 0.5106, 0.0023, 0.1728], ["O", 0.1901, 0.7104, 0.9437], ["O", 0.449, 0.436, 0.4611], ["Mg", 0.6672, 0.9446, 0.2712], ["Mg", 0.8716, 0.767, 0.4714], ["O", 0.9737, 0.9068, 0.0083], ["Mg", 0.5719, 0.0183, 0.5764], ["Mg", 0.1059, 0.9503, 0.1129], ["N", 0.4334, 0.7124, 0.2109], ["O", 0.8111, 0.0407, 0.2552], ["La", 0.8754, 0.8175, 0.2272], ["N", 0.6903, 0.5253, 0.1473], ["Mg", 0.2685, 0.1205, 0.357], ["O", 0.3059, 0.948, 0.3186]]}, "structure_after_r2scan": {"lattice_angstrom": [[12.012, 0.078, -0.146], [0.078, 12.022, -0.043], [-0.146, -0.043, 12.049]], "sites_fractional": [["Mg", 0.2272, 0.0212, 0.8695], ["Mg", 0.1736, 0.2143, 0.5535], ["N", 0.472, 0.8648, 0.9698], ["O", 0.6283, 0.6075, 0.3835], ["O", 0.7491, 0.3873, 0.9305], ["O", 0.8465, 0.0363, 0.8394], ["Mg", 0.0718, 0.4252, 0.9487], ["Mg", 0.1791, 0.4317, 0.6681], ["Mg", 0.3104, 0.8221, 0.958], ["O", 0.8321, 0.1677, 0.0267], ["O", 0.2409, 0.9573, 0.0288], ["Mg", 0.5429, 0.1836, 0.7655], ["N", 0.687, 0.8339, 0.129], ["Mg", 0.0615, 0.7497, 0.0312], ["O", 0.7029, 0.2236, 0.7539], ["O", 0.4585, 0.9423, 0.6619], ["Mg", 0.0716, 0.7615, 0.3532], ["Mg", 0.0403, 0.1756, 0.7566], ["Mg", 0.8475, 0.3257, 0.0467], ["N", 0.9278, 0.6631, 0.3447], ["O", 0.8393, 0.4646, 0.4586], ["O", 0.1263, 0.4958, 0.8178], ["O", 0.2168, 0.2446, 0.2553], ["Mg", 0.3817, 0.019, 0.0668], ["O", 0.075, 0.0683, 0.8699], ["O", 0.0853, 0.5495, 0.585], ["N", 0.8462, 0.3026, 0.2233], ["Mg", 0.5176, 0.1851, 0.9835], ["Mg", 0.3463, 0.3451, 0.3465], ["Mg", 0.6128, 0.4521, 0.4618], ["Mg", 0.8256, 0.8332, 0.9901], ["Mg", 0.2409, 0.9028, 0.4656], ["La", 0.7977, 0.5747, 0.9713], ["N", 0.2281, 0.0643, 0.5127], ["N", 0.6015, 0.0226, 0.4104], ["Mg", 0.6415, 0.7362, 0.4951], ["Mg", 0.3626, 0.5843, 0.1206], ["Mg", 0.6816, 0.3704, 0.2195], ["Mg", 0.7832, 0.5698, 0.3362], ["Mg", 0.1189, 0.3155, 0.3603], ["O", 0.722, 0.9953, 0.6382], ["Mg", 0.7522, 0.164, 0.1645], ["Mg", 0.7885, 0.5369, 0.6059], ["Mg", 0.6129, 0.6592, 0.2149], ["O", 0.2454, 0.3303, 0.4768], ["Mg", 0.976, 0.9323, 0.833], ["Mg", 0.0546, 0.0505, 0.4814], ["Mg", 0.278, 0.7962, 0.2528], ["N", 0.2265, 0.6945, 0.3906], ["Mg", 0.5064, 0.8326, 0.1303], ["O", 0.6084, 0.2471, 0.1221], ["Mg", 0.0181, 0.5939, 0.734], ["Mg", 0.1794, 0.7726, 0.7759], ["Mg", 0.4486, 0.9684, 0.8271], ["La", 0.5517, 0.4414, 0.9904], ["O", 0.1568, 0.2704, 0.7005], ["O", 0.7794, 0.6998, 0.5824], ["O", 0.6453, 0.3206, 0.3704], ["O", 0.7842, 0.2091, 0.5281], ["O", 0.0519, 0.0985, 0.1378], ["O", 0.489, 0.7033, 0.5685], ["Mg", 0.9381, 0.2433, 0.5701], ["N", 0.7338, 0.7989, 0.8573], ["La", 0.418, 0.6122, 0.3888], ["Mg", 0.4761, 0.1848, 0.1904], ["Mg", 0.7839, 0.3725, 0.7723], ["Mg", 0.7411, 0.155, 0.8958], ["La", 0.4975, 0.5442, 0.699], ["N", 0.5014, 0.1893, 0.5954], ["O", 0.2947, 0.6561, 0.7222], ["Mg", 0.9439, 0.4443, 0.2064], ["Mg", 0.6573, 0.2774, 0.6091], ["O", 0.3494, 0.1084, 0.7999], ["Mg", 0.6148, 0.9524, 0.0126], ["O", 0.2916, 0.8841, 0.8088], ["Mg", 0.96, 0.077, 0.9926], ["N", 0.5953, 0.0634, 0.8902], ["Mg", 0.8143, 0.3085, 0.3949], ["Mg", 0.3707, 0.8034, 0.6653], ["N", 0.3656, 0.1882, 0.0612], ["O", 0.9509, 0.4525, 0.0445], ["O", 0.9096, 0.7048, 0.0574], ["Mg", 0.7093, 0.9516, 0.7928], ["Mg", 0.1863, 0.5502, 0.2996], ["La", 0.8012, 0.0187, 0.4619], ["Mg", 0.2912, 0.3705, 0.107], ["O", 0.4199, 0.1805, 0.337], ["O", 0.5001, 0.3, 0.8726], ["O", 0.9769, 0.0764, 0.628], ["Mg", 0.0488, 0.8706, 0.6096], ["Mg", 0.2029, 0.6629, 0.5625], ["Mg", 0.5569, 0.1906, 0.4271], ["O", 0.2085, 0.8218, 0.6009], ["La", 0.3029, 0.2972, 0.8586], ["O", 0.7414, 0.8289, 0.3833], ["Mg", 0.8315, 0.7313, 0.7377], ["N", 0.9951, 0.889, 0.4481], ["O", 0.1656, 0.3116, 0.0074], ["Mg", 0.3571, 0.0752, 0.6331], ["Mg", 0.3931, 0.3286, 0.5702], ["O", 0.061, 0.4583, 0.3185], ["N", 0.3227, 0.4771, 0.2414], ["O", 0.1139, 0.8042, 0.19], ["Mg", 0.9897, 0.5324, 0.4452], ["N", 0.3559, 0.4825, 0.984], ["Mg", 0.2625, 0.5759, 0.8702], ["O", 0.8614, 0.5568, 0.7594], ["Mg", 0.9569, 0.1622, 0.2572], ["Mg", 0.4555, 0.0054, 0.3317], ["N", 0.0103, 0.2063, 0.4226], ["N", 0.6535, 0.4447, 0.632], ["Mg", 0.1886, 0.1831, 0.1059], ["Mg", 0.8226, 0.1216, 0.6957], ["Mg", 0.5845, 0.7492, 0.9062], ["N", 0.0056, 0.7815, 0.7461], ["O", 0.5822, 0.5915, 0.8793], ["O", 0.9148, 0.2772, 0.7273], ["O", 0.345, 0.4173, 0.6984], ["O", 0.5115, 0.002, 0.1745], ["O", 0.1933, 0.7109, 0.9435], ["O", 0.4504, 0.4345, 0.4622], ["Mg", 0.6652, 0.9448, 0.2703], ["Mg", 0.872, 0.7645, 0.4694], ["O", 0.9775, 0.907, 0.0061], ["Mg", 0.5707, 0.0175, 0.5767], ["Mg", 0.1075, 0.9497, 0.1148], ["N", 0.4347, 0.7121, 0.2097], ["O", 0.8099, 0.0407, 0.2569], ["La", 0.8711, 0.8122, 0.2248], ["N", 0.703, 0.5277, 0.1585], ["Mg", 0.2657, 0.1186, 0.3541], ["O", 0.3044, 0.9474, 0.317]]}, "run_times": ["r²SCAN and HSE06 on the channel's crystal in our DFT code (8 atoms): 26 s on 16 vCPUs (Intel Xeon).", "melt, quench and vibrations of the glass with PET-MAD, 6 runs (132 atoms): 1,288 to 1,425 s each on 4 vCPUs (Intel Xeon).", "r²SCAN relaxation of the glass in our DFT code, 6 runs (132 atoms): 103 to 543 s each on 16 vCPUs (AMD EPYC).", "levels of the glass in our DFT code, once with HSE06 and twice with dielectric-dependent PBE0, 6 runs (132 atoms): 415 to 891 s each on 16 vCPUs (AMD EPYC, Intel Xeon).", "melt and quench of the insulator on the channel with PET-MAD, 10 runs (253 atoms): 790 to 1,354 s each on 16 vCPUs (AMD EPYC, Intel Xeon).", "r²SCAN relaxation of the stack in our DFT code, 10 runs (253 atoms): 148 to 351 s each on 16 vCPUs (AMD EPYC)."]}